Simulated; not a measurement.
{"series": "The intrinsic stacking fault on (1 1 1) in zinc-blende GaAs(1−x)Bi(x)", "what_changes": "the composition", "about": "These values are gathered from the members' own records, and the series may have further members that aren't given here. A pair of members is compared in the methods that have both. The methods disagree on it if two put it in opposite orders, each by more than any stated margin, and it's otherwise too close to tell if one is within that margin. Signs are counted likewise. A percentage is null where the mean size is within the margin. Agreement between methods doesn't show that they're right.", "quantities": [{"quantity": "the fault's energy, in mJ/m²", "methods_and_checks": ["r²SCAN relaxed a member in the DFT code, with plane waves and PAW, and any other functional is a single point on that structure, scaled to its own volume but for HSE06 and TASK. The changes from the pure host missed their check against six measured alloys, of Cu, Ag, Ni and Ge. All fell, as measured, but five fell too far, and the median error was 91% (19 mJ/m²). In Cu that can take the energy below zero, where the measured ones stay positive. The one semiconductor was GeSi, whose measured change is within its own error. Real alloys needn't be random."], "members": [{"member": "x = 0", "r2SCAN": 51.5, "HSE06": 43.8, "PBEsol": 46.8}, {"member": "x = 0.083", "note": "Its 3 quasirandom cells span 0.7 mJ/m².", "r2SCAN": 51.8, "HSE06": 44.5, "PBEsol": 47.4}], "agreement": {"margin": 3.0, "all methods": {"on_each_member's_sign": {"agree": 2, "disagree": 0}, "on_each_pair's_order": {"agree": 0, "disagree": 0, "too_close_to_tell": 1}}, "HSE06 against r2SCAN": {"on_each_member's_sign": {"agree": 2, "disagree": 0}, "on_each_pair's_order": {"agree": 0, "disagree": 0, "too_close_to_tell": 1}, "mean_difference": -7.5, "mean_absolute_difference_as_percent_of_the_mean_size": 14.5, "mean_absolute_difference_in_changes_between_members_as_percent_of_their_mean_size": null}, "PBEsol against r2SCAN": {"on_each_member's_sign": {"agree": 2, "disagree": 0}, "on_each_pair's_order": {"agree": 0, "disagree": 0, "too_close_to_tell": 1}, "mean_difference": -4.55, "mean_absolute_difference_as_percent_of_the_mean_size": 8.8, "mean_absolute_difference_in_changes_between_members_as_percent_of_their_mean_size": null}}}]}